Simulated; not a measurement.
{"formula": "CuMg2InS4", "space_group": "I-42m", "property": "point defect", "of": {"defect": "F on S's site"}, "method": {"name": "HSE06 supercell at one k-point, with the atoms held where r²SCAN left them after a search in PBEsol, and corrected for its size", "program": "VASP 6.6.1, with our DFT code for the band gap and the permittivities, and pydefect 0.10.1 for the correction"}, "notes": ["Charges from +1 to −1 were calculated, in a supercell of 48 atoms whose images lie 10.5 Å apart. There, at one mean-value k-point, away from Γ, VASP relaxed 13 defect structures with PBEsol, and then, with r²SCAN, the best at each charge that the defect held. A relaxation stops, often at its first step in the second functional, once it is predicted to gain under 4 meV more in the first or 8 meV in the second, and that gain is counted. One that runs out of steps may have up to 50 meV left. The size correction (after Kumagai and Oba) uses a static permittivity of 7.9 to 8.0 by axis.", "Only the nearest neighbours are listed, so longer bonds may be left out.", "The remaining notes are on the crystal's structure and ground state.", "r²SCAN puts Cu's and Ag's filled d levels too high, so such a compound's gap is typically 0.6 to 1.1 eV too narrow, and can close."], "caution": "Some of these results are doubtful; see the notes after them.", "structure": {"cell": {"a": 5.609, "c": 11.159}, "sites": [["Cu", "2a", 0, 0, 0], ["Mg", "4d", 0, 0.5, 0.25], ["In", "2b", 0, 0, 0.5], ["S", "8i", 0.2385, 0.2385, 0.1223]], "relaxed_in": "r²SCAN", "starting_structure": "a calculated one, made by putting other elements into a structure from the Materials Project or the Crystallography Open Database and relaxing it with the learned potential PET-OMat"}, "values": {"host_band_gap_eV": 2.4, "stable_charges": [1, 0, -1], "transition_levels": [{"charges": "+1/0", "above_valence_band_eV": 1.58, "below_conduction_band_eV": 0.83}, {"charges": "0/-1", "above_valence_band_eV": 1.82, "below_conduction_band_eV": 0.58}]}, "ground_state": {"method": "r²SCAN", "program": "our DFT code", "energy_above_hull_meV_per_atom": 28, "magnetic_order": "none"}, "notes_on_the_results": {"notes": ["VASP then ran HSE06 on three of the defect's structures and on the perfect cell, with the atoms held. Those are the states that were stable in r²SCAN or might become so, and the hybrid hasn't tested any other charge. The valence-band top is the perfect cell's highest level, moved by r²SCAN's step from its k-point to the true top, and the gap of 2.4 eV is HSE06's by our DFT code.", "As the Fermi level rises through the gap, the defect's charge goes from +1 to 0, then −1. (+1/0) lies 1.58 eV above the valence-band top and 0.83 eV below the conduction-band bottom. (0/−1) lies 1.82 eV above the valence-band top and 0.58 eV below the conduction-band bottom.", "Counting from the valence-band top, the study from r²SCAN's energies, in the same gap, has (+1/0) at 1.48 eV; (0/−1) at 1.79 eV.", "At a charge of +1, it has 2 Mg at 1.92 Å, where S had 1 Cu at 2.33 Å, 2 Mg at 2.44 Å and 1 In at 2.48 Å (of which 1 Cu is now 3.63 Å away and 1 In is now 3.48 Å away), and lies 0.8 Å off the site. At a charge of 0, with one unpaired electron and 49% of the atoms' spin on one In, it has 2 Mg at 1.91 Å, where S had 1 Cu at 2.33 Å, 2 Mg at 2.44 Å and 1 In at 2.48 Å (of which 1 Cu is now 3.58 Å away and 1 In is now 3.03 Å away), and lies 0.9 Å off the site. At a charge of −1, it has 2 Mg at 1.88 Å, where S had 1 Cu at 2.33 Å, 2 Mg at 2.44 Å and 1 In at 2.48 Å (of which 1 Cu is now 3.59 Å away and 1 In is now 3.11 Å away), and lies 1.3 Å off the site.", "HSE06 often makes so wide a gap too narrow, by a few tenths of an eV or, in the widest, by over 2 eV, so levels may lie further from one edge or both than is given, and one just inside the true gap may be missed."], "on_the_method": {"known_error": "Twenty donors' levels were 0.13 eV from measured ones on average, but the eight deeper than 0.1 eV were 0.3 off and the worst 1.2."}}, "run_times": {"this_property": ["Our DFT code, r²SCAN single point (8 atoms, 75 k-points): 8 s on 4 vCPUs (AMD EPYC).", "Our DFT code, HSE06 single point (8 atoms, 75 k-points): 22 s on 16 vCPUs (AMD EPYC).", "Our DFT code, r²SCAN single point with band energies (8 atoms, 5×5×5 k-mesh, bands at 4 k-points): 8 s on 4 vCPUs (AMD EPYC).", "Our DFT code, r²SCAN DFPT Γ-point phonons, permittivity and Born charges with their ground state (8 atoms, 5×5×5 k-mesh, further k-points of its own for the field's response): 29 s on 16 vCPUs (AMD EPYC).", "pydefect, finite-size charge corrections, 13 runs: 2 to 3 s each on 4 vCPUs, summing to 29 s.", "Its runs, timed or not, include those on the perfect crystal, and the semilocal search for the defect's structures."]}}